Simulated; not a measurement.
{"formula": "KH2PO4", "space_group": "P2/c", "property": "effective masses", "method": {"name": "r²SCAN without spin–orbit coupling or phonons, as the bare bands' conductivity masses, averaged over each edge's carriers at 300 K", "program": "The DFT code and BoltzTraP2 26.3.1", "known_error": "We have no test on bands as narrow as its holes', whose masses depend strongly on the functional, and whose real carriers often hop as small polarons, while in our tests the electrons' masses of 12 semiconductors were 8% off HSE06's."}, "notes": ["A carrier's mass is the harmonic mean over directions.", "The distance to the next band is the least at one k-point, among the states within 0.1 eV of the edge.", "A density-of-states mass gives the effective density of states at 300 K, and can lie under the conductivity mass where a band isn't parabolic.", "Values are capped at 50 mₑ. A heavier mass is only rough, and the interpolation's noise can make it far too light.", "Coordinates of k are in the reciprocal axes of the conventional cell.", "The remaining notes are on the crystal's structure and ground state.", "The gap in r²SCAN is typically 20 to 30% too narrow, by our tests."], "structure": {"cell": {"a": 7.454, "b": 7.281, "c": 10.702, "beta": 135.76}, "sites": [["K", "2e", 0, 0.0143, 0.25], ["K", "2f", 0.5, 0.3282, 0.25], ["H", "4g", 0.1564, 0.295, 0.6011], ["H", "4g", 0.2874, 0.3571, 0.4474], ["P", "2e", 0, 0.5516, 0.25], ["P", "2f", 0.5, 0.8811, 0.25], ["O", "4g", 0.0419, 0.3425, 0.8895], ["O", "4g", 0.2375, 0.4171, 0.3436], ["O", "4g", 0.2768, 0.2577, 0.5918], ["O", "4g", 0.4099, 0.015, 0.8164]], "relaxed_in": "r²SCAN", "starting_structure": "a calculated one from the Materials Project"}, "values": {"electron_mass_mₑ": 0.53, "electron_masses_by_direction_mₑ": {"at 3° from the normal to the ab plane": 0.52, "across that direction": 0.54}, "electron_density_of_states_mass_mₑ": 0.53, "effective_density_of_conduction_states_at_300_K_per_cm3": 9.7e+18, "conduction_bottom_at": "Γ", "distance_to_the_next_conduction_band_eV": 2.26, "hole_mass_mₑ": 40, "hole_masses_by_direction_mₑ": {"at 12° from a": 17, "at 12° from the normal to the ab plane": "over 50", "along b": "over 50"}, "hole_density_of_states_mass_mₑ": 29, "effective_density_of_valence_states_at_300_K_per_cm3": 3.9e+21, "valence_top_at": "near k = (0.17, 0.42, −0.5)", "distance_to_the_next_valence_band_eV": 0.0}, "ground_state": {"method": "r²SCAN", "program": "dft", "energy_above_hull_meV_per_atom": 34, "magnetic_order": "none"}, "notes_on_the_results": {"notes": ["Holes, whose edge lies at a point near k = (0.17, 0.42, −0.5): 16.9 mₑ at 12° from a, 72 at 12° from the normal to the ab plane and 860 along b, with a harmonic mean of 40.5. Their density-of-states mass, with all bands and valleys, is 28.9 mₑ. At the edge's own wavevector, the next band lies 0.04 eV lower. Among the states within 0.1 eV of the edge, that vertical distance falls to zero.", "The remaining notes are on the crystal's structure and ground state.", "The crystal lies 34 meV per atom above another structure of this formula, a measured one (COD 1008175) in space group Fdd2."]}, "run_times": {"this_property": ["r²SCAN single point with band energies, 5 runs (32 atoms, 24 k-points): from 11 s (bands at 46 k-points) to 48 s (bands at 320 k-points) on 16 vCPUs, summing to 2.5 min.", "r²SCAN single point with band energies (32 atoms, 24 k-points, bands at 1 k-point): 14 s on 4 vCPUs (Intel Xeon).", "BoltzTraP2, band interpolation and Boltzmann transport (32 atoms, 6 bands, 327 irreducible k-points): 6 s on 4 vCPUs (Intel Xeon).", "Together these used 42 vCPU-minutes."]}}